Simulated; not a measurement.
{"material": "amorphous SiO₂/largely crystalline HfO₂ with an oxide layer of 50% Be and 50% Ho, at 10.9×10¹⁴ cations/cm²", "family": "thinner and thicker dipole layers between amorphous silica and largely crystalline hafnia", "design": {"dopant": "Ho", "codopant": "Be", "share": 50, "cations": 12}, "added_cations_1e14_per_cm2": {"Be": 5.44, "Ho": 5.44}, "method": "Learned potentials made this structure. NEP89 quenched the two films, and PET-MAD relaxed them, and then, with every mass set to 25 u, melted the middle of the stack at 5000 K, held it at 3200 K for 4.5 ps, cooled it to 1400 K in 9 ps and then to 100 K, and relaxed it. r²SCAN in our DFT code at 500 eV (PAW, Γ point, dipole correction) then relaxed it for up to 12 steps, towards 0.12 eV/Å. Atoms tagged 0 stayed where the potentials put them, and those tagged 2 moved as one body. The undoped stacks' and crystalline oxides' values were calculated beforehand in our DFT code, with the same PAW files. A threshold shift is the vacuum step of a blank, which is the same stack with a layer of HfO₂, less this stack's. The learned potential is poor for open 4f shells, so it melted Y in place of Ho, and only the DFT relaxation tells the two apart. There Ho is trivalent, with its 4f electrons held in the core, so their levels are left out of the gap. The blank's layer has as many cations as this one. What HSE06 adds to the blank is taken from a blank with eight. No cell was tested for whether bonds still join the silica to the hafnia.", "check_against_measurements": "At this dose the method failed its check. With La, Al and Y, mean shifts from the blank were 0.37 V off, where predicting no shift gives 0.29, though the three came out in the measured order. From the stack with no layer, which wasn't the check's zero, they were 0.20 V off. The measured values were interpolated or scaled from other doses, and the other elements and quantities are unchecked at this one. No measured shift was compared for Be. No measured shift was compared for Ho.", "limits": "There is no silicon channel, gate metal or fixed charge, and the layer was put at the interface by hand. The potentials have no explicit long-range electrostatics. PET-MAD's energies favour large dipoles more than r²SCAN's do, so it probably exaggerates differences between layers. The slab's free faces can set its gap. The melt's height is fixed by an assumed volume for each oxide, which the added thickness mostly repeats.", "note": "This is one small glass. Its step scatters from glass to glass by 0.6 to 1.2 V, depending on the layer, so only the mean of many is a prediction. A state's shares are as our DFT code divides it among the atoms, and another division would give other shares.", "caution": "Some of these results are doubtful; see the notes after them.", "zero_of_the_shifts": "The blank only adds HfO₂ to HfO₂, which should shift nothing, yet its vacuum step lies 0.41 ± 0.05 V from that of the stack with no layer, for an unknown cause. So the zero of these shifts is unsure by about that much, and those from the blank were mostly more negative than the measured ones. This layer's mean shift is negative from the blank and positive from the stack with no layer, so the calculation doesn't show which way it moves a threshold.", "threshold_shift_of_all_cells_V": {"mean": -0.375, "standard_error": 0.075, "cells": 128, "mean_from_the_stack_with_no_layer": 0.035}, "r2SCAN": {"vacuum_step_hafnia_less_silica_eV": -1.235, "slab_gap_eV": 4.233, "highest_filled_state_shares": {"O": 0.93, "Si": 0.0, "Hf": 0.02, "Be": 0.02, "Ho": 0.02}, "lowest_empty_state_shares": {"O": 0.4, "Si": 0.0, "Hf": 0.6, "Be": 0.0, "Ho": 0.0}, "threshold_shift_V": -0.639, "largest_force_left_eV_per_angstrom": 0.069, "dopants": {"Be": {"effective_coordination_number": 3.0, "oxygen_bond_angstrom": 1.55, "share_of_its_oxygens_on_Si": 0.35, "share_of_its_oxygens_on_Hf": 0.59}, "Ho": {"effective_coordination_number": 5.69, "oxygen_bond_angstrom": 2.258, "share_of_its_oxygens_on_Si": 0.3, "share_of_its_oxygens_on_Hf": 0.7}}, "Si_O_Si_bridges": 42, "oxygens_on_one_Si": 12, "O_O_bonds": 0}, "structure_from_the_learned_potentials": {"cell_angstrom": [10.5, 10.5, 29.0], "elements": "O O O O Si O O Si O Si O Si O O O O O Si Si O O Si Si Si O Si O O O Si O O O Si Si O O O Si O Si O O Si O Si O O Si O O O O O Si O O O O O O Si O Si Si O O O Si O O Si O O Hf O O O O O Hf O Hf Hf O O O Hf Hf O Hf Hf O O Hf Hf O O O O O O O O O Hf O O Hf Hf O O O O O O O Hf O O O Hf Hf Hf O Hf Hf O O O Hf O O O Hf O O O Hf O Hf O Hf O O O Be O Be Be Ho O Ho O Be Be O O O Ho O Ho Ho Be O O O O Ho O O", "tags": "111010101100111010101010011111110101000001110000000000011001110011110001112212122212112122222111111122121221212212112121112111222212211221112122111111111111111111111111111", "positions_angstrom": [[3.179, 5.518, 11.852], [7.595, 8.254, 9.735], [9.713, 2.052, 12.146], [5.884, 2.443, 5.609], [3.289, 1.19, 11.49], [0.564, 1.267, 5.524], [6.202, 1.433, 12.824], [8.22, 1.629, 8.409], [8.699, 6.011, 9.513], [4.166, 5.347, 10.55], [4.979, 0.571, 7.374], [3.121, 4.092, 7.792], [7.051, 9.765, 11.784], [0.559, 9.756, 9.76], [1.232, 8.363, 12.409], [8.508, 2.124, 5.369], [9.381, 8.633, 11.537], [9.2, 8.319, 5.986], [1.352, 8.548, 9.12], [8.0, 7.351, 5.38], [5.831, 0.894, 10.05], [5.835, 0.018, 8.627], [7.757, 8.391, 11.33], [1.862, 1.843, 8.886], [3.276, 1.653, 5.74], [4.261, 7.91, 9.123], [8.512, 2.055, 9.919], [3.309, 4.852, 9.234], [1.426, 5.806, 13.751], [2.998, 5.868, 13.426], [10.161, 4.156, 10.445], [0.734, 7.235, 9.975], [7.012, 6.582, 7.657], [9.041, 5.228, 10.869], [3.934, 6.487, 6.279], [2.915, 8.646, 9.581], [9.583, 1.3, 7.606], [5.411, 6.386, 5.584], [4.66, 1.943, 6.559], [0.157, 7.94, 5.337], [6.974, 6.236, 6.056], [2.076, 0.543, 12.274], [3.099, 1.606, 9.937], [9.857, 2.606, 10.65], [1.915, 0.639, 7.794], [9.534, 1.0, 6.002], [1.792, 3.168, 7.924], [2.84, 7.321, 5.419], [8.152, 7.243, 8.617], [7.395, 0.229, 8.221], [2.162, 9.77, 5.534], [4.149, 7.168, 7.72], [7.429, 4.682, 5.738], [3.195, 5.057, 6.504], [1.643, 8.293, 5.916], [4.377, 10.416, 11.828], [4.723, 6.857, 10.238], [9.048, 9.944, 5.735], [7.467, 2.858, 7.651], [9.828, 6.248, 11.949], [5.892, 3.85, 13.468], [5.942, 0.392, 11.59], [4.41, 3.12, 7.648], [1.981, 0.748, 6.149], [5.039, 2.428, 13.482], [0.623, 1.861, 9.958], [5.374, 9.051, 8.95], [3.886, 2.445, 12.319], [7.337, 3.072, 6.043], [9.196, 7.953, 7.589], [1.437, 8.235, 7.513], [0.211, 7.583, 11.465], [3.973, 8.448, 20.08], [9.28, 3.329, 17.719], [2.299, 0.503, 23.235], [0.547, 6.901, 23.659], [5.616, 8.23, 17.963], [2.303, 9.75, 21.651], [7.547, 8.847, 19.86], [5.8, 9.757, 21.647], [9.298, 0.504, 23.233], [5.8, 7.23, 21.848], [9.52, 9.77, 19.542], [5.799, 0.507, 23.232], [7.484, 3.249, 19.921], [6.399, 3.902, 17.705], [5.799, 1.98, 21.842], [5.513, 9.675, 19.424], [7.55, 8.344, 22.131], [7.55, 4.461, 23.604], [5.799, 5.756, 23.236], [0.551, 3.089, 22.133], [4.051, 4.46, 23.608], [7.602, 2.472, 15.923], [5.194, 7.667, 15.92], [2.298, 9.545, 19.495], [6.214, 0.583, 18.121], [0.664, 3.395, 19.748], [1.316, 4.594, 16.279], [9.217, 8.75, 17.853], [0.55, 4.459, 23.604], [9.3, 7.225, 21.838], [2.276, 9.229, 17.553], [7.553, 6.904, 23.658], [7.243, 8.063, 16.092], [7.55, 3.093, 22.13], [2.3, 7.222, 21.845], [8.678, 5.917, 17.264], [4.048, 8.342, 22.135], [7.436, 2.105, 17.981], [7.55, 9.711, 23.606], [0.548, 9.709, 23.602], [8.942, 1.028, 18.791], [2.3, 1.972, 21.844], [9.263, 7.151, 14.362], [7.26, 6.03, 19.437], [4.047, 6.902, 23.663], [5.801, 4.604, 19.512], [9.301, 1.975, 21.844], [3.642, 4.671, 14.395], [4.133, 3.32, 20.058], [0.264, 1.896, 17.987], [4.049, 3.093, 22.133], [2.445, 4.373, 19.588], [3.366, 7.085, 16.74], [0.164, 5.87, 15.246], [2.299, 5.753, 23.237], [5.799, 4.508, 21.65], [4.049, 1.652, 23.659], [4.051, 9.71, 23.608], [2.381, 3.212, 15.437], [7.548, 1.654, 23.657], [9.297, 9.753, 21.648], [1.789, 6.013, 18.791], [7.597, 7.581, 18.054], [9.3, 4.502, 21.647], [0.549, 1.65, 23.662], [0.539, 8.499, 20.055], [7.652, 4.566, 16.151], [4.177, 5.475, 18.758], [9.299, 5.755, 23.231], [0.8, 0.471, 19.322], [0.55, 8.338, 22.13], [2.302, 4.501, 21.652], [5.408, 4.434, 10.897], [0.717, 7.642, 16.032], [6.449, 4.334, 11.949], [2.127, 10.4, 15.095], [0.775, 0.648, 15.014], [5.194, 4.821, 14.483], [0.099, 0.005, 11.802], [10.314, 0.846, 16.356], [3.632, 0.324, 16.68], [10.011, 0.01, 14.043], [2.041, 7.972, 16.726], [8.636, 6.751, 13.08], [9.169, 4.426, 14.828], [6.032, 5.651, 15.434], [4.322, 2.114, 14.909], [9.258, 2.2, 14.382], [0.966, 2.278, 14.526], [3.024, 9.278, 13.533], [9.44, 8.953, 15.61], [3.141, 6.368, 18.081], [2.263, 2.184, 17.179], [7.934, 4.524, 11.76], [3.828, 7.189, 13.896], [7.391, 7.198, 12.309], [9.21, 4.759, 19.323], [4.618, 9.388, 15.246], [3.841, 0.269, 18.991]]}, "structure_after_r2SCAN": {"cell_angstrom": [10.5, 10.5, 29.0], "elements": "O O O O Si O O Si O Si O Si O O O O O Si Si O O Si Si Si O Si O O O Si O O O Si Si O O O Si O Si O O Si O Si O O Si O O O O O Si O O O O O O Si O Si Si O O O Si O O Si O O Hf O O O O O Hf O Hf Hf O O O Hf Hf O Hf Hf O O Hf Hf O O O O O O O O O Hf O O Hf Hf O O O O O O O Hf O O O Hf Hf Hf O Hf Hf O O O Hf O O O Hf O O O Hf O Hf O Hf O O O Be O Be Be Ho O Ho O Be Be O O O Ho O Ho Ho Be O O O O Ho O O", "tags": "111010101100111010101010011111110101000001110000000000011001110011110001112212122212112122222111111122121221212212112121112111222212211221112122111111111111111111111111111", "positions_angstrom": [[3.196, 5.446, 11.808], [7.594, 8.224, 9.751], [9.759, 2.047, 12.08], [5.884, 2.443, 5.609], [3.333, 1.2, 11.439], [0.564, 1.267, 5.524], [6.262, 1.416, 12.773], [8.22, 1.629, 8.409], [8.765, 6.005, 9.443], [4.188, 5.338, 10.512], [4.979, 0.571, 7.374], [3.121, 4.092, 7.792], [7.067, 9.712, 11.793], [0.514, 9.718, 9.681], [1.281, 8.32, 12.361], [8.508, 2.124, 5.369], [9.414, 8.597, 11.527], [9.2, 8.319, 5.986], [1.362, 8.526, 9.104], [8.0, 7.351, 5.38], [5.863, 0.894, 10.043], [5.835, 0.018, 8.627], [7.789, 8.341, 11.344], [1.862, 1.843, 8.886], [3.276, 1.653, 5.74], [4.262, 7.917, 9.12], [8.516, 2.051, 9.912], [3.308, 4.866, 9.214], [1.545, 5.664, 13.821], [3.075, 5.86, 13.369], [10.227, 4.133, 10.325], [0.779, 7.204, 9.945], [7.012, 6.582, 7.657], [9.114, 5.202, 10.776], [3.934, 6.487, 6.279], [2.922, 8.672, 9.57], [9.583, 1.3, 7.606], [5.411, 6.386, 5.584], [4.66, 1.943, 6.559], [0.157, 7.94, 5.337], [6.974, 6.236, 6.056], [2.095, 0.515, 12.132], [3.131, 1.653, 9.899], [9.878, 2.606, 10.597], [1.915, 0.639, 7.794], [9.534, 1.0, 6.002], [1.792, 3.168, 7.924], [2.84, 7.321, 5.419], [8.152, 7.243, 8.617], [7.395, 0.229, 8.221], [2.162, 9.77, 5.534], [4.149, 7.168, 7.72], [7.429, 4.682, 5.738], [3.195, 5.057, 6.504], [1.643, 8.293, 5.916], [4.41, 10.414, 11.778], [4.711, 6.87, 10.244], [9.048, 9.944, 5.735], [7.467, 2.858, 7.651], [9.892, 6.187, 11.879], [5.982, 3.855, 13.344], [5.984, 0.361, 11.568], [4.41, 3.12, 7.648], [1.981, 0.748, 6.149], [5.132, 2.436, 13.416], [0.621, 1.804, 9.932], [5.383, 9.049, 8.949], [3.942, 2.432, 12.289], [7.337, 3.072, 6.043], [9.196, 7.953, 7.589], [1.437, 8.235, 7.513], [0.248, 7.55, 11.434], [4.071, 8.429, 19.658], [9.271, 3.38, 17.354], [2.399, 0.488, 22.823], [0.647, 6.887, 23.248], [5.744, 8.19, 17.61], [2.403, 9.735, 21.239], [7.664, 8.83, 19.466], [5.9, 9.742, 21.236], [9.398, 0.49, 22.821], [5.9, 7.216, 21.436], [9.642, 9.8, 19.161], [5.899, 0.492, 22.82], [7.573, 3.247, 19.532], [6.445, 3.805, 17.321], [5.899, 1.966, 21.43], [5.619, 9.638, 19.054], [7.651, 8.329, 21.719], [7.65, 4.447, 23.192], [5.899, 5.742, 22.824], [0.651, 3.075, 21.721], [4.151, 4.446, 23.196], [7.704, 2.427, 15.582], [5.323, 7.728, 15.586], [2.413, 9.611, 19.125], [6.274, 0.515, 17.661], [0.71, 3.45, 19.36], [1.312, 4.548, 16.367], [9.341, 8.804, 17.473], [0.65, 4.445, 23.193], [9.4, 7.21, 21.427], [2.455, 9.339, 17.2], [7.653, 6.889, 23.246], [7.384, 8.166, 15.74], [7.65, 3.079, 21.719], [2.4, 7.208, 21.433], [8.942, 5.962, 16.883], [4.148, 8.327, 21.723], [7.504, 2.044, 17.607], [7.65, 9.697, 23.194], [0.648, 9.694, 23.19], [9.036, 1.074, 18.466], [2.4, 1.958, 21.432], [9.404, 7.12, 14.219], [7.35, 5.997, 18.967], [4.148, 6.888, 23.251], [5.878, 4.569, 19.101], [9.401, 1.961, 21.432], [3.812, 4.732, 14.355], [4.223, 3.341, 19.66], [0.361, 1.998, 17.718], [4.149, 3.078, 21.721], [2.541, 4.375, 19.083], [3.49, 7.17, 16.43], [0.201, 5.897, 15.285], [2.399, 5.738, 22.825], [5.899, 4.494, 21.238], [4.149, 1.638, 23.247], [4.151, 9.696, 23.196], [2.478, 3.35, 15.322], [7.648, 1.639, 23.245], [9.397, 9.738, 21.236], [2.021, 6.156, 18.59], [7.739, 7.608, 17.66], [9.4, 4.488, 21.235], [0.65, 1.636, 23.251], [0.653, 8.535, 19.649], [7.81, 4.522, 15.892], [4.308, 5.381, 18.21], [9.399, 5.741, 22.819], [0.895, 0.522, 18.974], [0.65, 8.324, 21.718], [2.402, 4.487, 21.24], [5.451, 4.432, 10.798], [0.861, 7.729, 15.786], [6.511, 4.308, 11.827], [2.304, 10.514, 14.882], [0.962, 0.73, 14.787], [5.35, 4.855, 14.361], [0.124, 0.008, 11.666], [10.433, 0.999, 16.064], [3.853, 0.445, 16.416], [10.21, 0.036, 13.846], [2.205, 8.072, 16.418], [8.707, 6.619, 13.016], [9.3, 4.435, 14.575], [6.236, 5.715, 15.223], [4.444, 2.179, 14.861], [9.462, 2.22, 14.249], [1.169, 2.383, 14.327], [3.068, 9.286, 13.371], [9.577, 8.982, 15.288], [3.322, 6.458, 17.777], [2.42, 2.261, 17.024], [7.995, 4.482, 11.632], [3.907, 7.216, 13.707], [7.441, 7.123, 12.298], [9.253, 4.754, 18.993], [4.744, 9.46, 14.958], [3.993, 0.318, 18.727]]}, "notes_on_the_results": {"known_limit": "Where our DFT code holds a lanthanide's 4f shell in the core, it uses pslibrary's PAW files with an added f projector. That projector was set by agreement with VASP, so a repeat in VASP isn't wholly independent. "}, "run_times": ["melt and quench of 2 cells with the learned potential PET-MAD, 64 runs (171 atoms): 2,297 to 5,352 s each on 4 vCPUs (AMD EPYC, Intel Xeon).", "r²SCAN relaxation in our DFT code, 128 runs (171 atoms): 134 to 730 s each on 16 vCPUs (AMD EPYC, Intel Xeon).", "HSE06 single point in our DFT code, 4 runs (171 atoms): 404 to 484 s each on 16 vCPUs (AMD EPYC)."]}